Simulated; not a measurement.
{"title": "Selective deposition: binding and first reactions of RuCp₂ [bis(cyclopentadienyl)ruthenium] on amorphous SiO₂ with 4.1 Si–CH₃ per nm²", "notation": "A star marks what is bound to the surface. Cp is cyclopentadienyl.", "series": [{"series": "Selective deposition: RuCp₂ [bis(cyclopentadienyl)ruthenium] on each surface", "what_changes": "the surface"}, {"series": "Selective deposition: each precursor on amorphous SiO₂ with 4.1 Si–CH₃ per nm²", "what_changes": "the precursor"}], "method": {"slab": "The slab was cut from a glass that the learned potential PET-MAD-S 1.6 quenched from the melt, and that r²SCAN+rVV10 relaxed to zero stress. Its lower part is held, and the cut bonds there are capped with H or OH. That potential chose which silanols to condense, and annealed the top, and r²SCAN+rVV10 then chose among several forms. CH₃ took the place of every silanol's OH, and one Si bears two. For this record DFT relaxed all but the 34 held atoms of the slab's 113 (Si₂₉C₆H₂₄O₅₄), in a periodic cell of 12.05 by 12.04 Å at 91° (1.45 nm²) that is 32.5 Å high.", "dft": "Plane-wave PAW DFT, with a cutoff of 540 eV (around which the plane waves fade out), the Γ point alone, Gaussian smearing of 0.01 eV and a dipole correction. Each gas is one molecule in a box, at the same cutoff. Structures were converged on r²SCAN+rVV10's own forces, to 0.03 eV/Å unless a doubt says otherwise, by our optimiser, in which a learned potential only chooses the next point. Each energy is then a single point with a search for lower electronic states, magnetic ones included. The values in HSE06-D3(BJ), optB88-vdW, rev-vdW-DF2 and ωB97M-V are such single points on r²SCAN+rVV10's structures, and not those methods' own minima or saddles.", "search_for_poses": "Poses of the whole molecule were proposed by the learned potential PET-MAD-S 1.6.0 and another learned potential, from 240 starts and by brief heating. DFT relaxed 6 of the lowest. The bound state is the lowest that stayed whole, of those and of the reactions' own starts, and a lower one may exist.", "search_for_reactions": "The sorts of reaction were chosen by rule, from the molecule's groups and the face's sites. Each was searched with the potential PET-MAD (PET-MAD-S 1.6, learned from r²SCAN without spin), with D3(BJ) added, from many docked starts at a few sites of each kind and from the lowest poses, by climbing from half-made bonds and by driving them. A second search with a learned potential proposed further paths. DFT followed the likeliest paths of the likeliest sorts, going by their tops and by how firmly their products are held. A product is its own path's, and a lower one may lie at another site. A saddle has a negative curvature in DFT, and was followed down on both sides. No barrier was searched for between the gas, the bound state and a path's own start. A lower path, or another reaction altogether, may exist.", "warnings": "The optimiser's points go through the program's interface for dynamics, which can warn of a trajectory's energy whenever the search jumps to an unrelated structure. A real change of electronic state at a given structure shows against its single point, and is then listed as a doubt.", "states": "All of these are r²SCAN+rVV10's, unless a key names another method. An atom's number is its place in the cell, and a bonded neighbour is any atom within about 1.3 times the sum of the covalent radii, which at a saddle can be a mere contact. Energies count from the surface before the step, with any arriving gas far away. An imaginary wavenumber is from DFT's curvature along a direction that the optimiser's model gave, so its size is a lower limit. A slab's gap and edges are those of the whole thin slab at its k-points, surface states and underside included, so they aren't the material's own. Where a molecule has no bound empty level, its LUMO is a state of its box. The dipole is the whole cell's, and is positive where its positive end is on top. Lists of vibrations hold the other atoms still, and so can give a smaller imaginary one. Positions are those of the molecule and the atoms that hold it, with the vacuum along +z."}, "known_errors": ["This method's transition states missed our check against measurements: r²SCAN+rVV10 put 18 of 19, mostly of small molecules on silicon and metals, lower against the gas than experiments do, and was off by 0.38 eV on average (76% of their mean size, or 3.7 decades in a rate at 250 °C), and rev-vdW-DF2 by 0.30 eV (59%). A second check judged r²SCAN+rVV10's mean errors by pass marks that we fixed beforehand. Its measurements are mostly of small molecules, and its desorptions mostly of weakly bound ones, near 200 K. The 55 free-energy barriers to desorption from metals were 22% off, mostly too high, which passes, but is no better than guessing one value for all (rev-vdW-DF2 was 30% off, mostly too low, and misses). Without Au and Ag r²SCAN+rVV10's error is 32%, which would miss. The 31 on bare oxides and graphite were 18% off, which passes (rev-vdW-DF2 was 29% off, and misses). The 20 prefactors of desorption were 1.5 decades off, mostly too high, which only just passes, but is no better than guessing one value for all. The 16 free-energy barriers to a first reaction on metals were 26% off, mostly too low, which misses (rev-vdW-DF2 was 26% off, mostly too low, and misses). The 14 free-energy barriers to a layer's decomposition on metals were 51% off, mostly too high, which misses, and is no better than guessing one value for all (rev-vdW-DF2 was 50% off, and misses). The worst was four times too high, in a perfect layer that left its fragments no free site, and 3 more layers gave no value. The 10 chances that a precursor reacts at a collision were 4.2 decades off, too high in 8, which misses, and is no better than guessing one value for all (rev-vdW-DF2 was 4.0 decades off, too high in 8, and misses). About half of those references are our estimates from the dose that saturates a face, whereas the calculation is for its best site. The 12 chances that H₂ or CH₄ reacts at a collision with a metal were 1.6 decades off, too high in 12, which passes (rev-vdW-DF2 was 1.0 decades off, too high in 10, and passes). The 43 full layers' densities were 27% off, which misses. On metals the outcome was right for 42 of 43 molecules that react on heating, and 18 of 27 that leave whole, which misses. Another 5 of its slowest cases hadn't ended. No rate was checked for a precursor of Mo, Ru or Hf, on a native oxide, or for any precursor on a layer.", "In r²SCAN+rVV10, 39 bound states moved by 0.02 eV on average (1% of the binding), and by 0.2 eV at most. The tops of 34 fastest reactions moved by 0.11 eV (11% of the barrier): four were lower by 0.1 to 0.5 eV, and three were higher, the worst by 0.8 and 1.2 eV. Once a slower reaction's top fell by 0.5 eV, which made it the fastest. Both searches share their potentials and their rules for sites, so they can miss the same path.", "Outside the rates, energies are electronic ones, extrapolated to no smearing, with no zero-point, thermal or entropy terms and no spin–orbit coupling. They hold for this slab and coverage, and the slab's size wasn't varied for this case.", "The face is one ideal slab, without steps, defects or impurities other than any that its description names, and it carries one such molecule in each cell.", "These are calculated steps on ideal slabs, and no forecast of whether or where a film grows, even where the methods agree. A rule that we built on such steps called 22 of 50 published cases of selective deposition rightly (44%), where always saying “no selectivity” gets 25.", "The methylated SiO₂ slab may not be in its lowest form. "], "doubts": ["This is one patch of 1.5 nm² of one glass, whose sites differ from each other and from other patches'. It has strained small rings, and hollows about 5 Å deep. Its CH₃ are crowded, so taking one off can also release strain."], "binding": {"value": {"quantity": "adsorption energy, which is negative where it binds. With its sign turned it's the barrier to desorption, if none lies in the way of adsorption", "eV": {"r²SCAN+rVV10": -0.55, "HSE06-D3(BJ)": -0.62, "optB88-vdW": -0.68, "rev-vdW-DF2": -0.49, "ωB97M-V": -0.62}, "agreement": "The slab's 5 methods with dispersion agree on the sign, and span 0.19 eV, or 35% of r²SCAN+rVV10's value."}, "relaxed_poses_above_the_lowest_in_r²SCAN+rVV10_eV": "0.00, 0.00, 0.00, 0.00, 0.00, 0.00. These are the relaxations' own energies, before any search for a lower magnetic state.", "held_by": "no bond or hydrogen bond, going by distances", "shortest_distances_Å": {"its H to the face's O": 2.5}, "states": {"the surface alone": {"bonded_neighbours_Å": {"Si74": "O77 1.61, O78 1.64, O63 1.66, C94 1.84", "O78": "Si71 1.63, Si74 1.64"}, "bader_charges_e": {"Si74": 3.25, "O78": -1.69}, "gap_eV": {"r²SCAN+rVV10": 6.15, "HSE06-D3(BJ)": 6.98}, "band_edges_from_the_vacuum_eV": {"r²SCAN+rVV10": {"highest_filled": -7.25, "lowest_empty": -1.11}, "HSE06-D3(BJ)": {"highest_filled": -7.93, "lowest_empty": -0.94}}, "dipole_e_Å": 0.12}, "the free molecule": {"bonded_neighbours_Å": {"Ru114": "10 C at 2.18 to 2.18", "H133": "C128 1.08"}, "bader_charges_e": {"Ru114": 0.66, "H133": 0.04}, "homo_lumo_gap_eV": {"r²SCAN+rVV10": 4.29, "HSE06-D3(BJ)": 5.16}}, "the bound molecule": {"bonded_neighbours_Å": {"Si74": "O77 1.61, O78 1.65, O63 1.66, C94 1.84", "O78": "Si71 1.63, Si74 1.65", "Ru114": "10 C at 2.17 to 2.18", "H133": "C128 1.08"}, "bader_charges_e": {"Si74": 3.25, "O78": -1.69, "Ru114": 0.66, "H133": 0.05, "sum over the atoms from the gas": 0.01}, "gap_eV": {"r²SCAN+rVV10": 3.69, "HSE06-D3(BJ)": 4.66}, "dipole_e_Å": 0.13}}, "vibrations": {"method": "r²SCAN+rVV10, harmonic, with imaginary wavenumbers written as negative", "moving_atoms": "C10H10Ru", "zero_point_energy_less_the_reactants_eV": 0.03, "wavenumbers_per_cm": [3245, 3241, 3232, 3232, 3229, 3223, 3217, 3213, 3211, 3207, 1435, 1433, 1432, 1432, 1384, 1384, 1364, 1363, 1275, 1271, 1122, 1119, 1075, 1070, 1064, 1060, 1020, 1017, 1009, 1006, 913, 898, 898, 887, 860, 852, 849, 848, 832, 829, 821, 819, 810, 810, 611, 606, 601, 597, 459, 456, 399, 393, 383, 334, 162, 152, 71, 63, 47, 33, 26, 24, 17]}, "positions_Å": "O63 6.87 14.77 13.53; Si71 10.13 12.69 14.51; Si74 7.15 13.86 14.89; O77 6.02 12.72 14.92; O78 8.57 13.03 14.87; C94 6.88 14.83 16.43; Ru114 9.21 10.32 19.06; C115 10.56 8.70 19.61; C116 10.97 9.25 18.36; C117 9.90 9.06 17.42; C118 8.83 8.41 18.10; C119 9.23 8.18 19.45; H120 11.14 8.69 20.52; H121 11.93 9.70 18.14; H122 9.92 9.35 16.38; H123 7.89 8.13 17.66; H124 8.64 7.71 20.22; C125 9.12 11.89 20.57; C126 7.80 11.38 20.35; C127 7.46 11.63 18.98; C128 8.57 12.28 18.36; C129 9.60 12.45 19.35; H130 9.66 11.86 21.51; H131 7.17 10.90 21.08; H132 6.53 11.37 18.50; H133 8.63 12.59 17.33; H134 10.56 12.91 19.19"}, "reactions": [{"sort": "scission of its Ru–C₅H₅ bond", "equation": "RuCp₂ → Ru(C₅H₅)* + C₅H₅*, opening one of the face's Si–O bonds", "reacting_bonds": {"where_the_path's_search_began": "with the molecule's Ru brought to an O atom bonded to two Si, and its C to a Si atom bonded to two C and two O, across the bond between those", "bonds_to_form": ["Ru114–O70", "C116–Si72"], "bonds_to_break": ["Ru114–C115", "Ru114–C116", "Ru114–C117", "Ru114–C118", "Ru114–C119", "O70–Si72"]}, "outcome": "Three saddles were found on the path.", "doubts": ["Some of these results are doubtful; see the notes after them."], "values": [{"quantity": "barrier, from the bound molecule to the highest saddle", "eV": {"r²SCAN+rVV10": 4.65, "HSE06-D3(BJ)": 4.63, "optB88-vdW": 4.32, "rev-vdW-DF2": 4.55, "ωB97M-V": 4.66}, "agreement": "The slab's 5 methods with dispersion span 0.34 eV, or 7% of r²SCAN+rVV10's value."}, {"quantity": "energy of the highest saddle, from the reactants apart", "eV": {"r²SCAN+rVV10": 4.1, "HSE06-D3(BJ)": 4.01, "optB88-vdW": 3.64, "rev-vdW-DF2": 4.06, "ωB97M-V": 4.04}, "agreement": "The slab's 5 methods with dispersion agree on the sign, and span 0.46 eV, or 11% of r²SCAN+rVV10's value."}, {"quantity": "reaction energy with all the products on the surface, from the reactants apart", "eV": {"r²SCAN+rVV10": 3.82, "HSE06-D3(BJ)": 3.73, "optB88-vdW": 3.36, "rev-vdW-DF2": 3.76, "ωB97M-V": 3.75}, "agreement": "The slab's 5 methods with dispersion agree on the sign, and span 0.46 eV, or 12% of r²SCAN+rVV10's value."}], "notes": ["Where two minima follow each other on the path, the saddle between them wasn't located. They can differ in conformation or in bonding."], "states": [{"state": "the path's start", "is": "a minimum", "energy_eV": -0.5, "lengths_Å": {"Ru114–O70": 4.48, "C116–Si72": 4.27, "Ru114–C115": 2.18, "Ru114–C116": 2.17, "Ru114–C117": 2.18, "Ru114–C118": 2.18, "Ru114–C119": 2.18, "O70–Si72": 1.65}, "bonded_neighbours_Å": {"O70": "Si79 1.62, Si72 1.65", "Si72": "O60 1.64, O70 1.65, C98 1.84, C110 1.85", "Ru114": "10 C at 2.17 to 2.18", "C115": "H120 1.08, C119 1.43, C116 1.43, Ru114 2.18", "C116": "H121 1.08, C117 1.43, C115 1.43, Ru114 2.17", "C117": "H122 1.08, C118 1.43, C116 1.43, Ru114 2.18", "C118": "H123 1.08, C119 1.43, C117 1.43, Ru114 2.18", "C119": "H124 1.08, C115 1.43, C118 1.43, Ru114 2.18"}, "bader_charges_e": {"O70": -1.68, "Si72": 3.15, "Ru114": 0.67, "C115": -0.11, "C116": -0.12, "C117": -0.11, "C118": -0.11, "C119": -0.11, "sum over the atoms from the gas": 0.01}, "gap_eV": {"r²SCAN+rVV10": 3.68, "HSE06-D3(BJ)": 4.65}, "dipole_e_Å": 0.11}, {"state": "saddle 1", "is": "a saddle", "energy_eV": 3.41, "lengths_Å": {"Ru114–O70": 2.44, "C116–Si72": 1.98, "Ru114–C115": 2.27, "Ru114–C116": 2.68, "Ru114–C117": 2.3, "Ru114–C118": 2.19, "Ru114–C119": 2.17, "O70–Si72": 2.02}, "angles_deg": {"C115–Ru114–O70": 76, "C116–Ru114–O70": 61, "C117–Ru114–O70": 82, "C118–Ru114–O70": 116, "C119–Ru114–O70": 112, "Si72–O70–Ru114": 112, "Ru114–C116–Si72": 104, "O70–Si72–C116": 81}, "imaginary_wavenumber_per_cm": 61, "bonded_neighbours_Å": {"O70": "Si79 1.63, Si72 2.02", "Si72": "O60 1.70, O70 2.02, C98 1.87, C110 1.93, C116 1.98", "Ru114": "9 C at 2.15 to 2.30", "C115": "H120 1.08, C119 1.41, C116 1.50, Ru114 2.27", "C116": "H121 1.10, C117 1.49, C115 1.50, Si72 1.98", "C117": "H122 1.08, C118 1.40, C116 1.49, Ru114 2.30", "C118": "H123 1.08, C117 1.40, C119 1.44, Ru114 2.19", "C119": "H124 1.08, C115 1.41, C118 1.44, Ru114 2.17"}, "bader_charges_e": {"O70": -1.56, "Si72": 3.05, "Ru114": 0.83, "C115": -0.11, "C116": -0.47, "C117": -0.11, "C118": -0.1, "C119": -0.1, "sum over the atoms from the gas": 0.05}, "gap_eV": {"r²SCAN+rVV10": 2.55, "HSE06-D3(BJ)": 3.59}, "dipole_e_Å": 0.99}, {"state": "intermediate 1", "is": "a minimum", "energy_eV": 3.19, "lengths_Å": {"Ru114–O70": 2.19, "C116–Si72": 1.91, "Ru114–C115": 2.22, "Ru114–C116": 2.76, "Ru114–C117": 2.29, "Ru114–C118": 2.17, "Ru114–C119": 2.14, "O70–Si72": 2.83}}, {"state": "saddle 2", "is": "a saddle", "energy_eV": 3.25, "lengths_Å": {"Ru114–O70": 2.16, "C116–Si72": 1.91, "Ru114–C115": 2.21, "Ru114–C116": 2.9, "Ru114–C117": 2.73, "Ru114–C118": 2.38, "Ru114–C119": 2.11, "O70–Si72": 2.88}, "angles_deg": {"C115–Ru114–O70": 81, "C116–Ru114–O70": 67, "C117–Ru114–O70": 84, "C118–Ru114–O70": 113, "C119–Ru114–O70": 118, "Si72–O70–Ru114": 108, "Ru114–C116–Si72": 116, "O70–Si72–C116": 69}, "imaginary_wavenumber_per_cm": 47, "bonded_neighbours_Å": {"O70": "Si79 1.59, Ru114 2.16", "Si72": "O60 1.64, C98 1.87, C110 1.89, C116 1.91", "Ru114": "8 C at 2.11 to 2.38, O70 2.16", "C115": "H120 1.08, C119 1.42, C116 1.51, Ru114 2.21", "C116": "H121 1.11, C117 1.49, C115 1.51, Si72 1.91", "C117": "H122 1.08, C118 1.37, C116 1.49", "C118": "H123 1.08, C117 1.37, C119 1.44, Ru114 2.38", "C119": "H124 1.08, C115 1.42, C118 1.44, Ru114 2.11"}, "bader_charges_e": {"O70": -1.48, "Si72": 3.03, "Ru114": 0.9, "C115": -0.1, "C116": -0.6, "C117": -0.06, "C118": -0.09, "C119": -0.11, "sum over the atoms from the gas": 0.0}, "gap_eV": {"r²SCAN+rVV10": 2.36, "HSE06-D3(BJ)": 3.45}, "dipole_e_Å": 0.68}, {"state": "intermediate 2", "is": "a minimum", "energy_eV": 3.17, "lengths_Å": {"Ru114–O70": 2.07, "C116–Si72": 1.91, "Ru114–C115": 2.22, "Ru114–C116": 3.16, "Ru114–C117": 3.44, "Ru114–C118": 3.0, "Ru114–C119": 2.21, "O70–Si72": 3.07}}, {"state": "intermediate 3", "is": "a minimum", "energy_eV": 3.25, "lengths_Å": {"Ru114–O70": 2.07, "C116–Si72": 1.9, "Ru114–C115": 2.24, "Ru114–C116": 3.22, "Ru114–C117": 3.51, "Ru114–C118": 3.05, "Ru114–C119": 2.22, "O70–Si72": 3.24}}, {"state": "saddle 3", "is": "a saddle", "energy_eV": 4.1, "lengths_Å": {"Ru114–O70": 2.03, "C116–Si72": 1.92, "Ru114–C115": 3.97, "Ru114–C116": 4.84, "Ru114–C117": 5.71, "Ru114–C118": 5.56, "Ru114–C119": 4.53, "O70–Si72": 3.65}, "angles_deg": {"C115–Ru114–O70": 72, "C116–Ru114–O70": 58, "C117–Ru114–O70": 66, "C118–Ru114–O70": 79, "C119–Ru114–O70": 86, "Si72–O70–Ru114": 125, "Ru114–C116–Si72": 86, "O70–Si72–C116": 90}, "imaginary_wavenumber_per_cm": 106, "bonded_neighbours_Å": {"O70": "Si79 1.60, Ru114 2.03", "Si72": "O60 1.66, C98 1.85, C110 1.87, C116 1.92", "Ru114": "O70 2.03, C125 2.07, C129 2.08, C126 2.09, C128 2.12, C127 2.14", "C115": "H120 1.08, C119 1.35, C116 1.49", "C116": "H121 1.12, C117 1.49, C115 1.49, Si72 1.92", "C117": "H122 1.08, C118 1.35, C116 1.49", "C118": "H123 1.08, C117 1.35, C119 1.44", "C119": "H124 1.08, C115 1.35, C118 1.44"}, "bader_charges_e": {"O70": -1.47, "Si72": 3.02, "Ru114": 0.83, "C115": -0.06, "C116": -0.66, "C117": -0.07, "C118": -0.03, "C119": -0.05, "sum over the atoms from the gas": -0.04}, "gap_eV": {"r²SCAN+rVV10": 2.31, "HSE06-D3(BJ)": 3.63}, "dipole_e_Å": 0.26}, {"state": "the path's end", "is": "a minimum", "energy_eV": 3.82, "lengths_Å": {"Ru114–O70": 2.06, "C116–Si72": 1.92, "Ru114–C115": 4.35, "Ru114–C116": 5.25, "Ru114–C117": 6.18, "Ru114–C118": 6.03, "Ru114–C119": 4.95, "O70–Si72": 3.67}, "bonded_neighbours_Å": {"O70": "Si79 1.59, Ru114 2.06", "Si72": "O60 1.66, C98 1.85, C110 1.87, C116 1.92", "Ru114": "O70 2.06, O80 2.20, C125 2.08, C129 2.10, C127 2.11, C126 2.11, C128 2.15", "C115": "H120 1.08, C119 1.35, C116 1.49", "C116": "H121 1.11, C117 1.49, C115 1.49, Si72 1.92", "C117": "H122 1.08, C118 1.35, C116 1.49", "C118": "H123 1.08, C117 1.35, C119 1.45", "C119": "H124 1.08, C115 1.35, C118 1.45"}, "bader_charges_e": {"O70": -1.46, "Si72": 3.02, "Ru114": 0.84, "C115": -0.05, "C116": -0.66, "C117": -0.07, "C118": -0.03, "C119": -0.05, "sum over the atoms from the gas": -0.09}, "gap_eV": {"r²SCAN+rVV10": 2.38, "HSE06-D3(BJ)": 3.76}, "dipole_e_Å": 0.13, "other_bonds_since_the_reactants": "O80–Ru114 formed"}], "vibrations_at_its_top": {"method": "r²SCAN+rVV10, harmonic, with imaginary wavenumbers written as negative", "moving_atoms": "C10H10O2RuSi2", "zero_point_energy_less_the_reactants_eV": -0.03, "wavenumbers_per_cm": [3246, 3239, 3233, 3220, 3219, 3211, 3203, 3199, 3172, 2855, 1591, 1493, 1433, 1420, 1417, 1380, 1368, 1317, 1272, 1172, 1159, 1122, 1106, 1077, 1070, 1061, 1043, 1014, 1013, 1007, 1001, 985, 955, 930, 897, 894, 888, 869, 862, 848, 843, 834, 826, 821, 769, 708, 674, 649, 609, 594, 585, 574, 565, 562, 524, 481, 470, 464, 451, 418, 369, 272, 257, 212, 209, 177, 137, 112, 101, 90, 84, 75, 60, 45, -108]}, "positions_Å": {"saddle 3": "O60 7.70 6.03 13.16; O70 9.84 7.46 15.05; Si72 6.80 5.53 14.47; Si79 11.22 6.67 14.91; C98 8.17 4.90 15.54; C110 5.31 4.64 13.76; Ru114 10.10 8.80 16.55; C115 6.53 7.15 17.02; C116 5.89 6.54 15.82; C117 4.66 7.35 15.63; C118 4.57 8.26 16.63; C119 5.72 8.13 17.49; H120 7.45 6.80 17.45; H121 5.50 5.57 16.20; H122 3.93 7.17 14.85; H123 3.77 8.97 16.77; H124 5.88 8.71 18.39; C125 9.72 8.11 18.47; C126 8.94 9.29 18.22; C127 9.84 10.38 17.97; C128 11.17 9.87 18.03; C129 11.11 8.47 18.34; H130 9.34 7.13 18.70; H131 7.87 9.35 18.21; H132 9.55 11.38 17.70; H133 12.08 10.42 17.83; H134 11.95 7.81 18.42", "the path's end": "O60 7.72 6.04 13.17; O70 9.90 7.40 15.19; Si72 6.83 5.52 14.48; Si79 11.22 6.56 14.87; O80 12.32 7.75 15.49; C98 8.20 4.87 15.53; C110 5.33 4.66 13.76; Ru114 10.68 8.61 16.67; C115 6.60 7.14 17.02; C116 5.93 6.53 15.84; C117 4.70 7.35 15.67; C118 4.65 8.27 16.66; C119 5.82 8.14 17.50; H120 7.54 6.79 17.43; H121 5.55 5.56 16.23; H122 3.96 7.17 14.91; H123 3.86 9.00 16.81; H124 6.01 8.74 18.38; C125 10.03 8.21 18.60; C126 9.18 9.21 18.03; C127 10.00 10.33 17.69; C128 11.35 10.06 18.10; C129 11.37 8.74 18.64; H130 9.74 7.23 18.93; H131 8.12 9.11 17.84; H132 9.65 11.22 17.19; H133 12.20 10.71 17.98; H134 12.25 8.22 19.00"}, "notes_on_the_results": {"doubts": ["At saddle 3 none of the step's own bonds is clearly forming or breaking: each is either well beyond a bond's length or little changed by the unstable mode, in which Ru114 moves most. So it's either a very loose saddle or that of another motion on the way, such as a group's turning. Values that rest on it are this path's, and a better path may lie lower."]}}], "rates": {"about": "Rates are by transition-state theory, from each named method's energies on r²SCAN+rVV10's structures, with a value for each temperature. The spread is the range of the methods' logarithms. rev-vdW-DF2 and optB88-vdW are close kin, so their agreement shows little. Gases are ideal, with their translation, rigid rotation, symmetry number and spin. Calculated vibrations are r²SCAN+rVV10's harmonic ones, of the whole molecule and of the surface's light atoms that it engages. A small imaginary one counts as real, and any under 50 cm⁻¹ is raised to that. Every site is taken to cover 0.2 nm², to match the calculated one, to ignore its neighbours and to trap each molecule that strikes it while it's empty. Desorption follows from that by detailed balance. “At once” marks a constant over kT/h, about 10¹³ s⁻¹, where this theory fails and no spread is given. A reaction's rate is how fast an unreacted site is converted for good, if that were its only reaction. A product can fall back until its by-product leaves, or until a further step uses it up, which is assumed to take a second. Only the time that a site spends unreacted is counted, so a rate can exceed that step's. The rate includes the wait for a molecule, so it can't exceed the collisions, and methods that all reach that limit may still differ on the barrier. Tunnelling, other conformers and a weakly bound molecule's free gliding are left out, so the spread isn't the whole error. These are single steps on an ideal face, and not rates of growth.", "celsius": [150, 250, 350, 450], "gas_pressure_Pa": 10, "log10_collisions_with_a_site_per_second": [4.2, 4.2, 4.1, 4.1], "the_whole_molecule": {"vibrations": "calculated", "entropy_of_adsorption_J_per_mol_K_at_250_C_and_1_bar": -158, "desorption": {"log10_prefactor_per_second_at_250_C": 16.2, "arrhenius_activation_energy_eV_at_250_C": {"r²SCAN+rVV10": 0.43, "rev-vdW-DF2": 0.37, "optB88-vdW": 0.56, "HSE06-D3(BJ)": 0.5, "ωB97M-V": 0.5}, "log10_rate_constant_per_second": {"r²SCAN+rVV10": [11.1, 12.1, 12.7, "at once"], "rev-vdW-DF2": [11.8, 12.6, "at once", "at once"], "optB88-vdW": [9.5, 10.8, 11.7, 12.3], "HSE06-D3(BJ)": [10.2, 11.4, 12.2, 12.7], "ωB97M-V": [10.2, 11.4, 12.2, 12.7], "spread": [2.3, 1.8, null, null]}}, "log10_share_of_sites_taken_if_it_did_not_react": {"r²SCAN+rVV10": [-6.9, -7.9, -8.6, -9.1], "rev-vdW-DF2": [-7.5, -8.5, -9.1, -9.5], "optB88-vdW": [-5.3, -6.6, -7.5, -8.2], "HSE06-D3(BJ)": [-6.0, -7.2, -8.0, -8.6], "ωB97M-V": [-6.0, -7.2, -8.0, -8.6], "spread": [2.2, 1.9, 1.6, 1.3]}}, "reactions": [{"equation": "RuCp₂ → Ru(C₅H₅)* + C₅H₅*, opening one of the face's Si–O bonds", "note": "By r²SCAN+rVV10 at 150 °C its product mostly falls back, so its rate rests on the assumed further step, and would be higher if that is quicker.", "vibrations": "calculated", "over_its_transition_state_from_the_bound_molecule": {"log10_prefactor_per_second_at_250_C": 12.5, "arrhenius_activation_energy_eV_at_250_C": {"r²SCAN+rVV10": 4.62, "rev-vdW-DF2": 4.52, "optB88-vdW": 4.28, "HSE06-D3(BJ)": 4.6, "ωB97M-V": 4.62}, "log10_rate_constant_per_second": {"r²SCAN+rVV10": [-42.5, -32.0, -24.9, -19.7], "rev-vdW-DF2": [-41.3, -31.0, -24.1, -19.0], "optB88-vdW": [-38.5, -28.8, -22.2, -17.4], "HSE06-D3(BJ)": [-42.2, -31.8, -24.7, -19.5], "ωB97M-V": [-42.6, -32.1, -24.9, -19.7], "spread": [4.1, 3.3, 2.7, 2.3]}}, "log10_reverse_rate_constant_per_second": {"r²SCAN+rVV10": [9.5, 10.1, 10.6, 10.9], "rev-vdW-DF2": [9.3, 9.9, 10.4, 10.7], "optB88-vdW": [9.5, 10.1, 10.6, 10.9], "HSE06-D3(BJ)": [9.4, 10.1, 10.5, 10.8], "ωB97M-V": [9.4, 10.1, 10.5, 10.8], "spread": [0.2, 0.2, 0.2, 0.2]}, "log10_rate_of_first_reaching_its_product_per_site_per_second": {"r²SCAN+rVV10": [-49.4, -39.9, -33.5, -28.8], "rev-vdW-DF2": [-48.9, -39.5, -33.1, -28.5], "optB88-vdW": [-43.8, -35.4, -29.7, -25.5], "HSE06-D3(BJ)": [-48.3, -39.0, -32.7, -28.1], "ωB97M-V": [-48.6, -39.3, -32.9, -28.3], "spread": [5.6, 4.5, 3.8, 3.3]}, "log10_rate_per_site_per_second": {"r²SCAN+rVV10": [-58.9, -50.0, -44.0, -39.7], "rev-vdW-DF2": [-58.1, -49.5, -43.5, -39.2], "optB88-vdW": [-53.3, -45.5, -40.2, -36.4], "HSE06-D3(BJ)": [-57.7, -49.1, -43.2, -39.0], "ωB97M-V": [-58.0, -49.4, -43.5, -39.2], "spread": [5.6, 4.5, 3.8, 3.3]}}]}, "run_times": ["placing of the adsorbate's starts, by geometry alone: 5 s on 4 vCPUs (AMD EPYC).", "relaxations with a learned potential, and not DFT, 2 runs (134 atoms): 1 to 50 s each on one shared H100.", "anneals by molecular dynamics, and relaxations with a learned potential, and not DFT, 2 runs (134 atoms): 24 to 63 s each on one shared H100.", "search for poses with the learned potential PET-MAD-S 1.6.0 and D3 (134 atoms): 2,376 s on 16 vCPUs (AMD EPYC).", "r²SCAN+rVV10 relaxation, with the learned potential PET-MAD choosing the steps, 9 runs (113 to 134 atoms): 47 to 216 s each on 16 vCPUs (AMD EPYC, Intel Xeon).", "r²SCAN+rVV10 single point, with a search for lower electronic states, 12 runs (113 to 134 atoms): 62 to 583 s each on 16 vCPUs (AMD EPYC, Intel Xeon).", "r²SCAN+rVV10 relaxation of a molecule in the DFT code, with the learned potential PET-MAD choosing the steps (21 atoms): 28 s on 8 vCPUs (AMD EPYC).", "r²SCAN+rVV10 single point of a molecule in the DFT code, with a search for lower electronic states (21 atoms): 63 s on 8 vCPUs (AMD EPYC).", "search for the step's paths with the learned potential PET-MAD and D3(BJ) (134 atoms): 14,424 s on 16 vCPUs (AMD EPYC).", "first guesses at the step's saddles with the learned potential PET-MAD and D3(BJ) (134 atoms): 638 s on 16 vCPUs (AMD EPYC).", "searches for saddles and their ends with a learned potential, and not DFT, 3 runs (134 atoms): 19 to 330 s each on one shared H100.", "turning groups about their bonds, with no energies: 4 s on 4 vCPUs (AMD EPYC).", "checks of the proposed structures with the learned potential PET-MAD and D3(BJ) (134 atoms): 369 s on 8 vCPUs (AMD EPYC).", "r²SCAN+rVV10 search for saddles and their ends in the DFT code, with the learned potential PET-MAD choosing the steps (134 atoms): 1,194 s on 32 vCPUs (AMD EPYC).", "rev-vdW-DF2 single point of a molecule in the DFT code, with a search for lower electronic states (21 atoms): 24 s on 8 vCPUs (AMD EPYC).", "optB88-vdW single point of a molecule in the DFT code, with a search for lower electronic states (21 atoms): 28 s on 8 vCPUs (AMD EPYC).", "HSE06-D3(BJ) single point of a molecule in the DFT code, with a search for lower electronic states (21 atoms): 12 s on one H200.", "ωB97M-V single point of a molecule in the DFT code, with a search for lower electronic states (21 atoms): 16 s on one H200.", "rev-vdW-DF2 single point, with a search for lower electronic states, 2 runs (113 to 134 atoms): 35 to 104 s each on 16 vCPUs (AMD EPYC, Intel Xeon).", "optB88-vdW single point, with a search for lower electronic states, 2 runs (113 to 134 atoms): 36 to 223 s each on 16 vCPUs (AMD EPYC, Intel Xeon).", "HSE06-D3(BJ) single point, with a search for lower electronic states, 2 runs (113 to 134 atoms): 429 to 466 s each on 16 vCPUs (Intel Xeon).", "ωB97M-V single point, with a search for lower electronic states, 2 runs (113 to 134 atoms): 390 to 1,650 s each on 16 vCPUs (AMD EPYC, Intel Xeon).", "rev-vdW-DF2 single points on 5 structures in the DFT code, with a search for lower electronic states (134 atoms): 256 s on 16 vCPUs (AMD EPYC).", "optB88-vdW single points on 5 structures in the DFT code, with a search for lower electronic states (134 atoms): 637 s on 16 vCPUs (Intel Xeon).", "HSE06-D3(BJ) single points on 5 structures in the DFT code, with a search for lower electronic states (134 atoms): 3,661 s on 16 vCPUs (Intel Xeon).", "a run of the DFT code that needed more memory (134 atoms): 3,260 s on 16 vCPUs (Intel Xeon).", "ωB97M-V single points on 5 structures in the DFT code, with a search for lower electronic states (134 atoms): 10,365 s on 32 vCPUs (Intel Xeon).", "r²SCAN+rVV10 force constants by finite differences in the DFT code, 7 runs (113 to 134 atoms): 229 to 4,628 s each on 16 vCPUs (AMD EPYC, Intel Xeon).", "r²SCAN+rVV10 force constants by finite differences in the DFT code (21 atoms): 819 s on 8 vCPUs (AMD EPYC)."]}